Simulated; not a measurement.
{"formula": "C12H16Br2CuN4O4", "space_group": "P2_1/c", "property": "orbital make-up of the electronic states", "method": {"name": "r²SCAN+rVV10, with Löwdin's projections of the states", "program": "our DFT code", "known_error": "In our tests on 61 crystals, our DFT code and VASP agreed within 0.05 eV on a centre and 1 point on a share nine times in ten, but another choice of orbitals often changes a share by 10 to 60% of itself, and typically moves a centre by 0.1 eV, or by 0.3 for an early metal's d and 0.7 for a metal's p."}, "notes": ["Our DFT code projects the states on free atoms' orbitals, made orthogonal by Löwdin's method, and our own script averages over energy, so counts and shares are approximate.", "A shell's centre is the mean energy of the middle 80% of its filled states, over all its element's atoms, and its marks are the means around their 10% and 90% points. Its count includes its share of the bonds, so a formally empty shell has one too.", "Energies are from the valence-band top, and states are counted down to −12 eV. A shell may have gaps between its marks, so its centre is a mean and needn't be a level. Weight in a distant band can pull a mark far out, and the centre too.", "The shares of the highest filled and the lowest empty state are means over any states that are degenerate with them. Those within 0.3 eV can differ, since a flatter band nearby can outweigh that state.", "The rest of the states lies in shells that aren't named, such as most elements' outer s, or in no orbital, as between the atoms. Most metals' empty p shells aren't projected on, so their neighbours' counts and shares take in part of that weight.", "These states are calculated without spin–orbit coupling, which would split Br 4p.", "The remaining notes are on the crystal's structure and ground state.", "r²SCAN binds monovalent Cu in oxides too weakly against divalent Cu and the metal, by about 0.1 eV for each Cu atom in our test against measurement. So it makes Cu₂O unstable against CuO and Cu, though the real one is stable.", "Without a U, the gap in r²SCAN+rVV10 of a compound with moments on an open d shell can be several times too narrow.", "r²SCAN+rVV10 can choose the wrong magnetic order, or give one to a crystal that really has none."], "caution": "Some of these results are doubtful; see the notes after them.", "values": {"filled_shells": {"N 2p": {"electrons_per_atom": 3.8, "centre_eV": -5.8, "lower_mark_eV": -10.3, "upper_mark_eV": -1.8}, "H 1s": {"electrons_per_atom": 0.5, "centre_eV": -6.85, "lower_mark_eV": -10.2, "upper_mark_eV": -3.8}, "Cu 3d": {"electrons_per_atom": 9.2, "centre_eV": -2.09, "lower_mark_eV": -4.6, "upper_mark_eV": -0.4}, "C 2p": {"electrons_per_atom": 2.5, "centre_eV": -5.54, "lower_mark_eV": -9.8, "upper_mark_eV": -2.0}, "O 2p": {"electrons_per_atom": 4.9, "centre_eV": -4.36, "lower_mark_eV": -8.0, "upper_mark_eV": -1.6}, "Br 4p": {"electrons_per_atom": 5.7, "centre_eV": -1.05, "lower_mark_eV": -1.6, "upper_mark_eV": -0.9}}, "shares_within_0.3_eV_of_the_valence_band_top_percent": {"Cu 3d": 64, "O 2p": 25, "N 2p": 3, "Br 4p": 2, "C 2p": 1, "the rest": 5}, "shares_within_0.3_eV_of_the_conduction_band_bottom_percent": {"Cu 3d": 62, "O 2p": 13, "N 2p": 12, "C 2p": 3, "H 1s": 1, "the rest": 8}, "shares_of_the_highest_filled_state_percent": {"Cu 3d": 63, "O 2p": 25, "Br 4p": 3, "N 2p": 3, "C 2p": 1, "the rest": 4}, "shares_of_the_lowest_empty_state_percent": {"Cu 3d": 62, "O 2p": 13, "N 2p": 12, "C 2p": 3, "H 1s": 1, "the rest": 9}, "other_spins_edge_below_the_valence_band_top_eV": 0.32, "other_spins_edge_above_the_conduction_band_bottom_eV": 0.53, "top_and_bottom_have_opposite_spins": false}, "structure": {"cell": {"a": 6.249, "b": 10.203, "c": 13.649, "beta": 110.45}, "sites": [["N", "4e", 0.2098, 0.1364, 0.0773], ["N", "4e", 0.2612, 0.6412, 0.9996], ["H", "4e", 0.0172, 0.0079, 0.7888], ["H", "4e", 0.126, 0.1392, 0.8432], ["H", "4e", 0.1445, 0.0484, 0.6343], ["H", "4e", 0.2042, 0.5591, 0.9556], ["H", "4e", 0.2543, 0.7093, 0.2725], ["H", "4e", 0.4298, 0.6446, 0.0461], ["H", "4e", 0.4401, 0.5753, 0.7662], ["H", "4e", 0.5078, 0.0285, 0.1217], ["Cu", "2a", 0, 0, 0], ["C", "4e", 0.1084, 0.2477, 0.5784], ["C", "4e", 0.1372, 0.7518, 0.4893], ["C", "4e", 0.2286, 0.1414, 0.6342], ["C", "4e", 0.4332, 0.1225, 0.1283], ["C", "4e", 0.4354, 0.7245, 0.314], ["C", "4e", 0.4606, 0.1565, 0.6897], ["O", "4e", 0.1191, 0.0451, 0.8543], ["O", "4e", 0.2198, 0.6478, 0.537], ["Br", "4e", 0.1785, 0.13, 0.3496]], "relaxed_in": "r²SCAN+rVV10", "starting_structure": "a measured one from the Crystallography Open Database"}, "ground_state": {"method": "r²SCAN+rVV10", "program": "our DFT code", "energy_above_hull_meV_per_atom": 173, "magnetic_order": "ferromagnetic", "kind_of_order_is_decided_in_this_method": false}, "notes_on_the_results": {"notes": ["What a shell has below the lowest energy that is counted, as in the 2s bands of N, O and F, is left out, so its count can be short. That limit may run through a band here, so the marks and centres of N 2p and H 1s may depend on it.", "The remaining notes are on the crystal's structure and ground state.", "Its volume ends 5% smaller than in the measured structure from which it began. The calculation leaves out thermal and zero-point expansion.", "The magnetic order is undecided, since the lowest states are too close to rank with confidence."]}, "run_times": {"this_property": ["Our DFT code, r²SCAN+rVV10 single point with density of states (78 atoms, 36 k-points, 270-point k-mesh for the density of states, spin-polarised): 32 min on 16 vCPUs (Intel Xeon)."]}}